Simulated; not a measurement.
{"formula": "CuSnAsS4", "space_group": "Imma", "property": "Mössbauer parameters", "of": {"nucleus": "119Sn"}, "method": {"name": "r²SCAN", "program": "dft", "known_error": "In our tests its isomer shifts missed 27 measured ones by 0.12 mm/s on average, and its splittings were typically a quarter off, and too large for tin(II)."}, "notes": ["The parameters are for atoms at rest. Velocities are for the γ ray of 23.87 keV. The splitting has the sign of eQVzz, for the excited level's tabulated quadrupole moment Q of −132 mb (Stone, IAEA, INDC(NDS)-0833, 2021).", "The isomer shift is against CaSnO₃ or SnO₂, from the density at the nucleus by a straight line that is fitted to the measured shifts of 27 sites. How well it ranks similar crystals hasn't been tested.", "Spin–orbit coupling is left out, which can move the gradients at and beside Sn. In our tests it moved some heavy elements' by next to nothing, and Bi's in Bi₂Se₃ by over half.", "The remaining notes are on the crystal's structure and ground state.", "r²SCAN puts Cu's and Ag's filled d levels too high, so such a compound's gap is typically 0.6 to 1.1 eV too narrow, and can close."], "values": {"sites": {"Sn": {"isomer_shift_mm_per_s": 1.31, "quadrupole_splitting_mm_per_s": 0.3, "Vzz_1e21_V_per_m2": -3.57, "asymmetry": 0.28, "Vzz_axis": "towards a neighbouring S"}}}, "structure": {"cell": {"a": 7.319, "b": 7.501, "c": 10.314}, "sites": [["Cu", "4e", 0, 0.25, 0.634], ["Sn", "4a", 0, 0, 0], ["As", "4c", 0.25, 0.25, 0.25], ["S", "8h", 0, 0.0071, 0.2481], ["S", "8i", 0.2452, 0.25, 0.9989]], "relaxed_in": "r²SCAN", "starting_structure": "a calculated one from the Alexandria database"}, "ground_state": {"method": "r²SCAN", "program": "dft", "energy_above_hull_meV_per_atom": 60, "magnetic_order": "none"}, "notes_on_the_results": {"notes": ["By Löwdin's projections, Sn's valence shell holds 1.22 s and 1.96 p electrons, of which the p orbital along the axis of Vzz holds 0.66 electrons, and the two across it 0.65 each on average. These counts move charge from anions to cations, so they compare only between sites with like neighbours, and to about 0.03 electron. In our tests an imbalance of under 0.2 electron followed the gradient poorly. In a few test crystals an s electron was worth about +3.6 mm/s of shift, and a p electron −0.4."]}, "run_times": {"this_property": ["r²SCAN single point with electric field gradients (14 atoms, 5×5×5 k-mesh): 16 s on 4 vCPUs (AMD EPYC).", "r²SCAN single point (14 atoms, 5×5×5 k-mesh): 19 s on 4 vCPUs (AMD EPYC).", "Together these used 2.3 vCPU-minutes."]}}